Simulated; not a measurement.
{"material": "amorphous Ge₁₃S₅₀Te₃₇", "nominal_atomic_percent": {"Ge": 13.0, "S": 50.0, "Te": 37.0}, "how_its_cells_were_made": "A learned potential (a NEP) cooled 6 melts of about 100 atoms (starting temperature 1200 K) at 0.7 K/ps, under 0.3 GPa, and another, PET-MAD, annealed them. VASP, in r²SCAN+rVV10 without spin, then relaxed each glass's atoms and volume at 0 K. The melts were cooled under a load, which was chosen to bring six trial glasses near their measured densities. So fast a quench leaves more disorder than a real glass has, and the composition may really crystallise or unmix.", "cell": "Number 4 of 5. One cell's values scatter about the glass's.", "atoms_in_the_cell": {"Ge": 13, "S": 50, "Te": 37}, "structure": {"method": "A learned potential's quench, last relaxed in r²SCAN+rVV10 by our DFT code.", "cubic_cell_side_angstrom": 14.432, "positions_angstrom": {"Ge": [[6.14, 11.06, 3.76], [12.3, 12.03, 1.57], [8.01, 6.32, 9.71], [4.79, 4.24, 0.41], [3.9, 8.57, 4.73], [1.76, 6.75, 6.84], [2.06, 6.14, 10.33], [12.5, 10.24, 4.38], [5.25, 5.11, 11.44], [11.63, 11.55, 6.85], [10.27, 8.8, 8.62], [12.89, 10.48, 12.91], [9.66, 11.4, 13.85]], "S": [[3.71, 6.68, 11.8], [2.85, 5.09, 5.93], [8.43, 12.94, 2.92], [4.51, 12.04, 13.25], [7.13, 9.24, 2.85], [10.87, 10.69, 12.05], [1.92, 3.99, 9.68], [10.95, 2.62, 13.57], [4.36, 7.03, 3.15], [0.2, 0.55, 3.0], [1.81, 8.56, 5.47], [6.47, 12.83, 2.38], [8.25, 8.54, 9.52], [13.39, 10.22, 6.43], [6.16, 5.92, 8.46], [2.84, 5.19, 0.67], [10.1, 11.03, 8.39], [7.26, 6.03, 11.81], [11.62, 14.17, 2.05], [0.11, 6.54, 11.21], [3.21, 11.08, 9.91], [12.44, 13.54, 7.35], [13.22, 8.69, 14.22], [11.87, 8.29, 3.55], [11.18, 5.91, 12.43], [13.14, 10.16, 9.59], [8.92, 7.25, 5.86], [4.91, 3.35, 12.77], [13.86, 11.32, 2.97], [6.47, 5.67, 0.78], [5.34, 4.26, 9.37], [5.42, 8.3, 6.31], [9.9, 5.34, 9.17], [5.24, 2.4, 1.62], [7.79, 0.39, 14.19], [14.05, 6.4, 7.28], [3.25, 14.06, 2.79], [2.76, 7.49, 8.7], [10.65, 10.57, 1.29], [3.73, 13.69, 4.73], [12.21, 8.29, 9.66], [14.36, 10.3, 11.2], [13.69, 1.43, 9.75], [10.68, 11.45, 4.82], [3.94, 10.59, 3.8], [2.22, 9.55, 0.84], [12.77, 0.29, 3.71], [10.71, 7.79, 6.65], [7.04, 0.98, 7.58], [13.4, 12.35, 14.07]], "Te": [[13.98, 3.88, 10.44], [14.09, 7.27, 3.14], [1.27, 0.93, 12.83], [2.16, 13.15, 10.38], [0.35, 2.93, 2.11], [1.06, 8.03, 13.72], [13.38, 4.9, 5.44], [12.04, 3.43, 2.71], [6.21, 5.43, 4.94], [7.88, 4.94, 2.79], [8.82, 3.43, 14.27], [5.21, 10.68, 11.37], [10.09, 0.25, 10.23], [5.29, 13.67, 7.65], [12.93, 5.63, 1.24], [9.66, 6.1, 14.31], [13.32, 0.04, 11.69], [2.58, 5.31, 3.27], [7.79, 9.57, 13.35], [13.54, 2.48, 6.74], [2.26, 11.59, 13.97], [5.3, 10.46, 7.49], [7.89, 12.94, 10.66], [10.29, 0.23, 7.46], [5.85, 9.48, 0.81], [10.48, 3.87, 11.27], [1.8, 1.84, 6.59], [3.28, 2.11, 3.01], [7.36, 11.57, 6.0], [6.86, 1.71, 5.27], [9.96, 14.05, 13.68], [4.01, 0.68, 9.71], [1.73, 13.55, 6.12], [8.74, 4.73, 5.83], [8.95, 0.77, 3.84], [0.15, 3.39, 13.22], [6.46, 0.45, 11.89]]}}, "density": {"method": "The volume that VASP's r²SCAN+rVV10 gave after the learned potential's quench.", "known_error": "It was about 4% under the measured density in 32 chalcogenide glasses and films.", "g_per_cm3": 4.01}, "thermal_conductivity": {"method": "Calculated by the harmonic theory of Allen and Feldman, in r²SCAN+rVV10 without spin, by our plane-wave PAW DFT code. That relaxed the cell's atoms again at its volume, to 0.003 eV/Å, and found its force constants by perturbation theory, at 300 eV and Γ. They were interpolated to 4×4×4 wavevectors. The long-ranged forces of the Born charges are left out in this cell, where the filled and empty levels at that k-point, which may be a defect's, lie within 0.5 eV, and the levels there are smeared by 0.05 eV. A mode's diffusivity sums its couplings to the others by the heat flux, and we gave that sum's delta function a Gaussian's standard deviation of 0.44 meV, which is four spacings of the lower half of the modes. The modes have Bose–Einstein statistics, and the structure is frozen at every temperature. Anharmonicity, the long free paths of sound waves, any electrons' heat and a film's interfaces are left out.", "known_error": "It usually reads low, and it failed its check on changes. For about 35 chalcogenide glasses and films at room temperature, it gave a median of about 0.75 of the measured value, and 0.6 to 1.15 for eight in ten. Most bulk selenides read about 0.7, as did Ge₂Sb₂Te₅, the best-measured film, while one laboratory's films and two Te-rich glasses mostly read high. It followed the changes among bulk Ge–Ga–Se glasses, but among like tellurides it did worse than assuming none. Other temperatures are unchecked, and many such glasses soften or crystallise below 600 K.", "at_300_k_w_per_m_k": 0.14, "along_x_y_and_z_at_300_k_w_per_m_k": [0.132, 0.118, 0.169], "by_temperature_w_per_m_k": {"100 K": 0.126, "150 K": 0.133, "200 K": 0.137, "250 K": 0.139, "300 K": 0.14, "400 K": 0.141, "500 K": 0.141, "600 K": 0.142}}, "notes_on_the_results": {"remarks": ["One melt gave no relaxation. The relaxation stalled."]}, "run_times": ["r²SCAN+rVV10 relaxation, perturbation theory and Allen–Feldman sums in our DFT code (100 atoms): 731 s on 16 vCPUs (AMD EPYC)."]}